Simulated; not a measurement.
{"formula": "YbBr2", "space_group": "Pbca", "property": "band gap under pressure", "method": {"name": "r²SCAN+rVV10, from cells of slightly less and more volume with the shape and atoms relaxed, at 0 K", "program": "dft", "known_error": "In our tests of r²SCAN on nine mostly stiff crystals without moments, the gap's dE/d ln V was on average 1.0 eV from the measured one and its dE/dP 7 meV per GPa, though a soft crystal's error per GPa can be many times that."}, "notes": ["The slopes leave out spin–orbit coupling, which can change them.", "The remaining notes are on the crystal's structure and ground state.", "A real form can lie above another if it is made at high pressure or temperature. DFT can also misrank two forms, as r²SCAN puts rutile above anatase, and hcp Co above bcc.", "r²SCAN binds trivalent Yb too weakly, by about 0.6 eV for each Yb atom beyond its usual error, and divalent YbCl₂ by 0.4, in our tests against measurement.", "r²SCAN puts ytterbium's filled 4f states too high, so the real gap may be much wider than r²SCAN's.", "With spin–orbit coupling a gap in r²SCAN+rVV10 is usually too narrow, so it needn't be nearer the real one than the gap without."], "caution": "The crystal's structure or ground state is in some doubt; see the notes after the results.", "structure": {"cell": {"a": 6.985, "b": 13.496, "c": 7.279}, "sites": [["Yb", "8c", 0.223, 0.1097, 0.0517], ["Br", "8c", 0.0068, 0.0346, 0.7316], ["Br", "8c", 0.1615, 0.7039, 0.3918]], "relaxed_in": "r²SCAN+rVV10", "starting_structure": "a calculated one from the Materials Project"}, "values": {"gap_slope_with_pressure_meV_per_GPa": 102, "gap_slope_with_log_volume_eV": -3.31, "least_direct_gap_slope_with_log_volume_eV": -3.28, "hydrostatic_bulk_modulus_GPa": 32.5}, "ground_state": {"method": "r²SCAN+rVV10", "program": "dft", "energy_above_hull_meV_per_atom": 11, "band_gap_eV": 1.09, "band_gap_with_spin_orbit_eV": 0.57, "magnetic_order": "none"}, "notes_on_the_results": {"notes": ["With 2% less and more volume (steps of 0.02 in ln V), and the shape and atoms relaxed, the pressure changes by +0.67 and −0.62 GPa, which is a bulk modulus of 32.5 GPa. Each 1% of volume changes a by 0.33%, b by 0.49% and c by 0.17%.", "The r²SCAN+rVV10 gap changes by +67 meV when squeezed and by −66 meV when stretched, so dE/d ln V is −3.31 eV and dE/dP is 101.9 meV per GPa.", "The least direct gap changes by +66 meV when squeezed and by −65 meV when stretched, so its dE/d ln V is −3.28 eV and its dE/dP is 100.9 meV per GPa.", "The remaining notes are on the crystal's structure and ground state.", "The crystal lies 11 meV per atom above another structure of this formula, one built by analogy with a form of YbI₂, in space group P-3m1.", "The ground state's band edges weren't searched for again with spin–orbit coupling, so its gap with that may be too wide."]}, "run_times": {"this_property": ["r²SCAN+rVV10 relaxation in a fixed cell, 6 runs (24 atoms, 64 k-points): from 19 s (1 step) to 56 s (3 steps) on 16 vCPUs, summing to 3.9 min.", "r²SCAN+rVV10 single point with band energies, 3 runs (24 atoms, 18 k-points, bands at 33 k-points): 20 to 32 s each on 16 vCPUs (Intel Xeon), summing to 79 s.", "Together these used 84 vCPU-minutes."]}}